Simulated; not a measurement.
{"formula": "NaMg2CoH8", "space_group": "P-3m1", "property": "effective masses", "method": {"name": "r²SCAN without spin–orbit coupling or phonons, as the bare bands' conductivity masses, averaged over each edge's carriers at 300 K", "program": "The DFT code and BoltzTraP2 26.3.1", "known_error": "We have no test on the edges of a gap that may lie between d levels, whose masses depend strongly on the functional."}, "notes": ["A carrier's mass is the harmonic mean over directions.", "The distance to the next band is the least at one k-point, among the states within 0.1 eV of the edge.", "The remaining notes are on the crystal's structure and ground state.", "The gap in r²SCAN is typically 20 to 30% too narrow, by our tests."], "values": {"electron_mass_mₑ": 0.72, "electron_masses_by_direction_mₑ": {"in the ab plane": 0.59, "along c": 1.3}, "electron_density_of_states_mass_mₑ": 1.6, "effective_density_of_conduction_states_at_300_K_per_cm3": 5.1e+19, "conduction_bottom_at": "M", "distance_to_the_next_conduction_band_eV": 2.06, "hole_mass_mₑ": 1.8, "hole_masses_by_direction_mₑ": {"in the ab plane": 3.0, "along c": 1.0}, "hole_density_of_states_mass_mₑ": 2.0, "effective_density_of_valence_states_at_300_K_per_cm3": 7.2e+19, "valence_top_at": "Γ", "distance_to_the_next_valence_band_eV": 1.07}, "structure": {"cell": {"a": 4.336, "c": 7.314}, "sites": [["Na", "1a", 0, 0, 0], ["Mg", "2d", "1/3", "2/3", 0.3585], ["Co", "1b", 0, 0, 0.5], ["H", "2d", "1/3", "2/3", 0.1129], ["H", "6i", 0.1606, 0.8394, 0.623]], "relaxed_in": "r²SCAN", "starting_structure": "a calculated one from the Alexandria database"}, "ground_state": {"method": "r²SCAN", "program": "dft", "energy_above_hull_meV_per_atom": 32, "magnetic_order": "none"}, "run_times": {"this_property": ["r²SCAN single point with band energies (12 atoms, 108 k-points, bands at 54 k-points): 7 s on 4 vCPUs (Intel Xeon).", "r²SCAN single point with band energies, 4 runs (12 atoms, 108 k-points): from 5 s (bands at 320 k-points) to 11 s (bands at 254 k-points) on 16 vCPUs, summing to 30 s.", "BoltzTraP2, band interpolation and Boltzmann transport (12 atoms, 2 bands, 514 irreducible k-points): 7 s on 4 vCPUs (AMD EPYC).", "Together these used 8.9 vCPU-minutes."]}}